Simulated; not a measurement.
{"formula": "RbMgP", "space_group": "P4/nmm", "property": "phonon spectrum", "method": {"name": "harmonic phonons by finite displacements in r²SCAN+rVV10", "program": "The DFT code for the forces and phonopy 4.13 for the interpolation, with our own scripts for the force constants and sums", "known_error": "In our tests of r²SCAN on insulators without moments, the highest optical frequency at Γ, without any longitudinal shift, was typically 1.3% from the measured one (91 crystals) and the entropy at 298 K 1.2% (62), with nine in ten within about 6 and 4%, but one soft polar mode was 30% too low."}, "notes": ["The force constants are from frozen waves at 10 distinct wavevectors, on a superlattice that is at least 17 Å across.", "The LO–TO splitting is from Born charges and ε∞ found by perturbation theory with r²SCAN.", "The optical frequencies at Γ are without the shift of the longitudinal modes.", "The sums over the modes are given whether or not the crystal survives to each temperature, and leave out anharmonicity and thermal expansion.", "An instability between the calculated wavevectors could be missed, as could a weak one to a uniform strain.", "The Debye temperature is that of a Debye spectrum with the same mean frequency, and can lie far from the usual one, which rests on the sound waves.", "The dispersion's lines are in the reciprocal axes of the conventional cell, and run from Γ up to the wave that doubles the primitive cell. A point with * is interpolated, which is least sure for the lowest branches, and can make a real mode imaginary. At ζ = 0 the longitudinal modes have their shift for that direction.", "The remaining notes are on the crystal's structure and ground state.", "The gap in r²SCAN+rVV10 is typically 20 to 30% too narrow, by our tests."], "structure": {"origin_choice": 2, "cell": {"a": 4.48, "c": 7.855}, "sites": [["Rb", "2c", 0.25, 0.25, 0.3616], ["Mg", "2a", 0.75, 0.25, 0], ["P", "2c", 0.25, 0.25, 0.824]], "relaxed_in": "r²SCAN+rVV10", "starting_structure": "a calculated one, made by putting other elements into a structure from the Materials Project or the Crystallography Open Database and relaxing it with the learned potential PET-OMat"}, "values": {"has_imaginary_modes": false, "highest_frequency_cm-1": 361, "optical_frequencies_at_gamma_cm-1": [76, 76, 95, 101, 101, 127, 206, 206, 219, 243, 273, 273, 301, 301, 341], "highest_longitudinal_frequency_at_gamma_cm-1": 361, "frequencies_at_zone_boundary_cm-1": {"Z": [33, 33, 61, 61, 64, 86, 106, 106, 138, 206, 206, 219, 248, 273, 273, 301, 301, 361], "M": [64, 64, 84, 84, 94, 94, 178, 178, 199, 199, 202, 202, 260, 260, 266, 266, 344, 344], "R": [67, 67, 69, 69, 87, 87, 153, 153, 163, 163, 241, 241, 264, 264, 287, 287, 310, 310], "X": [69, 69, 72, 72, 90, 90, 155, 155, 163, 163, 240, 240, 260, 260, 287, 287, 314, 314], "A": [69, 69, 81, 81, 90, 90, 178, 178, 199, 199, 207, 207, 260, 260, 266, 266, 339, 339]}, "dispersion_cm-1": {"(ζ, 0, 0)": {"ζ = 0": [0, 0, 0, 76, 76, 95, 101, 108, 127, 206, 206, 219, 243, 273, 301, 301, 341, 350], "ζ = 1/8*": [22, 30, 45, 75, 75, 89, 104, 120, 129, 203, 216, 219, 243, 274, 295, 300, 338, 346], "ζ = 1/4*": [49, 53, 69, 74, 74, 87, 117, 134, 145, 194, 219, 237, 242, 278, 283, 297, 328, 336], "ζ = 3/8*": [64, 72, 72, 72, 75, 93, 140, 143, 161, 181, 228, 245, 246, 274, 282, 292, 315, 324], "ζ = 1/2": [69, 69, 72, 72, 90, 90, 155, 155, 163, 163, 240, 240, 260, 260, 287, 287, 314, 314]}, "(ζ, ζ, 0)": {"ζ = 0": [0, 0, 0, 76, 76, 95, 101, 108, 127, 206, 206, 219, 243, 273, 301, 301, 341, 350], "ζ = 1/8*": [32, 39, 60, 72, 79, 88, 108, 130, 132, 212, 214, 217, 241, 271, 293, 295, 336, 348], "ζ = 1/4": [59, 62, 70, 76, 85, 93, 133, 138, 175, 215, 217, 227, 240, 266, 275, 276, 332, 347], "ζ = 3/8*": [64, 64, 81, 82, 91, 96, 159, 160, 198, 207, 211, 219, 254, 260, 261, 268, 338, 346], "ζ = 1/2": [64, 64, 84, 84, 94, 94, 178, 178, 199, 199, 202, 202, 260, 260, 266, 266, 344, 344]}, "(0, 0, ζ)": {"ζ = 0": [0, 0, 0, 76, 76, 95, 101, 101, 156, 206, 206, 219, 243, 273, 273, 301, 301, 361], "ζ = 1/8*": [10, 10, 20, 74, 74, 95, 102, 102, 154, 206, 206, 219, 244, 273, 273, 301, 301, 361], "ζ = 1/4*": [20, 20, 39, 69, 69, 93, 104, 104, 148, 206, 206, 219, 246, 273, 273, 301, 301, 361], "ζ = 3/8*": [29, 29, 56, 64, 64, 89, 105, 105, 141, 206, 206, 219, 247, 273, 273, 301, 301, 361], "ζ = 1/2": [33, 33, 61, 61, 64, 86, 106, 106, 138, 206, 206, 219, 248, 273, 273, 301, 301, 361]}}, "density_of_states": {"bin_width_cm-1": 20, "percent_of_modes": [0, 1, 3, 18, 11, 2, 5, 6, 4, 4, 8, 7, 6, 11, 5, 2, 7, 3, 0]}, "mean_frequency_cm-1": 182, "mean_frequency_by_element_cm-1": {"Rb": 79, "Mg": 244, "P": 223}, "debye_temperature_of_the_mean_frequency_K": 349, "widest_gap_cm-1": 0, "zero_point_energy_meV_per_atom": 33.8, "vibrational_free_energy_meV_per_atom": {"50 K": 33, "100 K": 29, "200 K": 10, "298 K": -20, "600 K": -153, "1000 K": -388}, "vibrational_entropy_J_per_K_mol_atoms": {"50 K": 4.2, "100 K": 11.7, "200 K": 24.4, "298 K": 33.3, "600 K": 50.0, "1000 K": 62.6}, "isochoric_heat_capacity_J_per_K_mol_atoms": {"50 K": 7.4, "100 K": 14.8, "200 K": 21.2, "298 K": 23.1, "600 K": 24.5, "1000 K": 24.8}, "isochoric_specific_heat_at_298_K_J_per_g_K": 0.492, "mean_on_site_force_constant_N_per_m": {"Rb": 34, "Mg": 93, "P": 98}, "rms_displacement_along_one_axis_at_298_K_Å": {"Rb": 0.132, "Mg": 0.101, "P": 0.098}, "rms_displacement_along_one_axis_at_0_K_Å": {"Rb": 0.052, "Mg": 0.057, "P": 0.053}, "rms_displacement_by_axis_at_298_K_Å": {"Rb": {"c": 0.127, "perpendicular to c": 0.135}, "Mg": {"c": 0.113, "perpendicular to c": 0.095}, "P": {"c": 0.107, "perpendicular to c": 0.092}}}, "ground_state": {"method": "r²SCAN+rVV10", "program": "dft", "energy_above_hull_meV_per_atom": 0, "magnetic_order": "none"}, "notes_on_the_results": {"notes": ["The zone's boundary is listed only where a wave doubles the cell. The softest mode there has 50% of its kinetic energy on Rb, 28% on P and 22% on Mg, and moves the atoms mostly perpendicular to c.", "The spectrum has no gap wider than 6 cm⁻¹."]}, "run_times": {"this_property": ["r²SCAN+rVV10 single point (6 atoms, 256 k-points): 16 s on 4 vCPUs (Intel Xeon).", "r²SCAN+rVV10 single point, 36 runs: from 5 s (6 atoms, 256 k-points) to 52 s (24 atoms, 64 k-points) on 16 vCPUs, summing to 11 min.", "r²SCAN DFPT permittivity and Born charges with their ground state (6 atoms, 100 k-points, further k-points of its own for the field's response): 44 s on 4 vCPUs (Intel Xeon).", "phonopy, phonon spectrum and thermal properties from given force constants (6 atoms): 1 s on 4 vCPUs (AMD EPYC).", "phonopy, phonon density of states from given force constants (6 atoms): 2 s on 4 vCPUs (AMD EPYC).", "phonopy, phonon dispersion from given force constants (6 atoms): 1 s on 4 vCPUs (AMD EPYC).", "Together these used 3.0 vCPU-hours."]}}